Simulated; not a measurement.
{"formula": "Ag3RuO4", "space_group": "P4_122", "property": "band gap and magnetic moments under pressure", "method": {"name": "r²SCAN, from cells of slightly less and more volume with the shape and atoms relaxed, at 0 K", "program": "dft", "known_error": "In our tests of r²SCAN on nine mostly stiff crystals without moments, the gap's dE/d ln V was on average 1.0 eV from the measured one and its dE/dP 7 meV per GPa, though a soft crystal's error per GPa can be many times that, and those tests say nothing of a magnet's slopes."}, "notes": ["The remaining notes are on the crystal's structure and ground state.", "r²SCAN can choose the wrong magnetic order, or give one to a crystal that really has none."], "caution": "Some of these results are doubtful; see the notes after them.", "values": {"gap_slope_with_pressure_meV_per_GPa": -22.2, "gap_slope_with_log_volume_eV": 2.19, "least_direct_gap_slope_with_log_volume_eV": 2.75, "log_moment_slope_with_log_volume": 0.18, "hydrostatic_bulk_modulus_GPa": 98.9}, "structure": {"cell": {"a": 7.138, "c": 8.384}, "sites": [["Ag", "4a", 0, 0.1888, 0], ["Ag", "4a", 0, 0.743, 0], ["Ag", "4b", 0.5, 0.7996, 0], ["Ru", "4b", 0.5, 0.2844, 0], ["O", "8d", 0.0967, 0.3077, 0.7369], ["O", "8d", 0.3063, 0.486, 0.9829]], "relaxed_in": "r²SCAN", "starting_structure": "a measured one from the Crystallography Open Database"}, "ground_state": {"method": "r²SCAN", "program": "dft", "energy_above_hull_meV_per_atom": 16, "band_gap_eV": 0.64, "magnetic_order": "antiferromagnetic"}, "notes_on_the_results": {"notes": ["With 2% less and more volume (steps of 0.02 in ln V), and the shape and atoms relaxed, in the same magnetic order, the pressure changes by +2.10 and −1.86 GPa, which is a bulk modulus of 98.9 GPa. Each 1% of volume changes a by 0.47% and c by 0.06%.", "The r²SCAN gap changes by −44 meV when squeezed and by +44 meV when stretched, so dE/d ln V is 2.19 eV and dE/dP is −22.2 meV per GPa.", "The least direct gap changes by −55 meV when squeezed and by +55 meV when stretched, so its dE/d ln V is 2.75 eV and its dE/dP is −27.9 meV per GPa.", "The integral of the spin density's size, which is 0.35 μB per atom, changes by −0.38% when squeezed and by +0.35% when stretched, so d ln m/d ln V is 0.18.", "Its elastic constants didn't settle whether the structure is mechanically stable, and these results are for it with its symmetry kept.", "The remaining notes are on the crystal's structure and ground state.", "Without a U, the gap in r²SCAN of a compound with moments on an open d shell can be several times too narrow.", "The ground state leaves out spin–orbit coupling, which is strong on Ru, and can change or remove the moments, and with them the order and any gap."]}, "run_times": {"this_property": ["r²SCAN relaxation in a fixed cell, 5 runs (64 atoms, 54 k-points, spin-polarised): from 2.1 min (1 step) to 6.9 min (6 steps) on 16 vCPUs (AMD EPYC), summing to 25 min.", "r²SCAN single point with band energies, 3 runs (64 atoms, 54 k-points, bands at 17 k-points, spin-polarised): 2.8 to 3.0 min each on 16 vCPUs (AMD EPYC), summing to 8.5 min.", "Together these used 8.8 vCPU-hours."]}}